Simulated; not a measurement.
{"formula": "YMo3B7", "space_group": "Pnma", "property": "plasma frequency and Fermi velocity", "method": {"name": "r²SCAN", "program": "The DFT code and BoltzTraP2 26.3.1", "known_error": "In our tests on 28 metals, its plasma frequencies missed the measured ones by 13% in the median and were mostly too high, most of all in the magnets Fe and FeSn, at 1.7 and 2.6 times the measured."}, "notes": ["BoltzTraP2 interpolated the bands from 1512 irreducible k-points. The sums over the Fermi surface are at 300 K, without spin–orbit coupling. The plasma frequency is Drude's, unscreened. All electrons are taken to have one mean free path λ, which isn't calculated. Correlations that make electrons heavier are left out."], "values": {"plasma_frequency_eV": 2.84, "rms_fermi_velocity_1e5_m_per_s": 3.65, "resistivity_times_mean_free_path_1e-16_ohm_m2": 23.6, "lowest_plasma_frequency_eV": 2.29, "highest_plasma_frequency_eV": 3.35, "resistivity_times_mean_free_path_along_best_axis_1e-16_ohm_m2": 16.7, "resistivity_times_mean_free_path_along_worst_axis_1e-16_ohm_m2": 31.9}, "structure": {"cell": {"a": 11.007, "b": 3.097, "c": 12.864}, "sites": [["Y", "4c", 0.0508, 0.25, 0.1919], ["Mo", "4c", 0.1182, 0.25, 0.4733], ["Mo", "4c", 0.1601, 0.25, 0.9361], ["Mo", "4c", 0.1842, 0.25, 0.7016], ["B", "4c", 0.2515, 0.25, 0.3266], ["B", "4c", 0.2696, 0.25, 0.0816], ["B", "4c", 0.3138, 0.25, 0.5667], ["B", "4c", 0.3336, 0.25, 0.8333], ["B", "4c", 0.4321, 0.25, 0.1153], ["B", "4c", 0.4624, 0.25, 0.5181], ["B", "4c", 0.4893, 0.25, 0.8635]], "relaxed_in": "r²SCAN", "starting_structure": "a measured one from the Crystallography Open Database"}, "ground_state": {"method": "r²SCAN", "program": "dft", "energy_above_hull_meV_per_atom": 0, "magnetic_order": "none"}, "notes_on_the_results": {"notes": ["The plasma frequency is 3.35 eV along b, 2.77 along c and 2.29 along a, with a root mean square of 2.84.", "The resistivity times λ is 16.7 × 10⁻¹⁶ Ω m² along b, 28.0 along c and 31.9 along a, with a harmonic mean of 23.6."]}, "run_times": {"this_property": ["r²SCAN single point with band energies, 10 runs (44 atoms, 126 k-points): from 24 s (bands at 44 k-points) to 2.2 min (bands at 756 k-points) on 16 vCPUs (AMD EPYC), summing to 13 min.", "BoltzTraP2, band interpolation and Boltzmann transport, 5 runs (44 atoms): from 3 s (13 bands, 44 irreducible k-points) to 14 s (13 bands, 1,512 irreducible k-points) on 4 vCPUs (Intel Xeon), summing to 31 s.", "Together these used 3.4 vCPU-hours."]}}